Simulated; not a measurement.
{"compound": "Sn(C9H16NS2)2(C4H9)2", "formula": "C26H50N2S4Sn", "g_per_mol": 637.7, "ligands_with_charges_guessed_from_their_bond_lengths": {"C9H16NS2": "CCN(C(=S)[S-])C1CCCCC1, bound by 1 S", "C4H9": "[CH2-]CCC, bound by 1 C"}, "crystal": "The start is a measured structure (at 293 K, Awang et al., 2010, doi:10.1107/S1600536810027303; COD 2227151). Some of its sites were disordered, and only one of each was kept. As it's used here, it's in P-1 and is made of molecules, with 2 C26H50N2S4Sn in a primitive cell.", "method": "Plane-wave PAW DFT in VASP 6.6.1, at 520 eV, without spin–orbit coupling. rev-vdW-DF2 relaxed the crystal, with its cell and in its starting symmetry unless a mode at Γ proved clearly unstable, and the free molecule. r²SCAN-D4, r²SCAN+rVV10 and, in all but the dearest crystals, PBE0-D4 are single points on those structures. The compound is taken to stay this crystal and to evaporate whole: melting, other crystal forms, the loss of a ligand and decomposition weren't calculated, so a value doesn't show that it can be sublimed. Each molecule is in a cube that keeps it over 9 Å from its images, with a dipole correction. The crystal's k-mesh is 2×2×2 for its energies, in a primitive cell of 10.3×12.3×13.2 Å, and repeats over at least 10.5 Å for its relaxation. PBE0's exact exchange is cut off at 7 Å in both phases. No larger or smaller molecule was tried in the vapour. Its vibrations weren't calculated, so it has no vapour pressure, and the crystal's stability is untested.", "known_errors": ["In a check against measurements, rev-vdW-DF2 met our marks for enthalpies and temperatures, but missed our mark for changes between like compounds. They're mostly halides, carbonyls, cyclopentadienyls and β-diketonates, with no amide or alkoxide. Some vibrations, single points and gases' shapes were redone after its first scores.", "On 69 measured crystals the enthalpy's mean error was 13% in rev-vdW-DF2, 13% in r²SCAN-D4, 19% in r²SCAN+rVV10 and 11% in PBE0-D4, with biases of +8%, +3%, +17% and +3%. Part of that is the measurements', as two of one compound differ by 13% on average, in the 39 that have several. In rev-vdW-DF2 the change between 92 like pairs was off by 14 kJ/mol (81% of its mean size), with the right sign in 40 of the 53 changes of 10 kJ/mol or more.", "On 29, the kelvins at which a measured pressure is reached were off by 8%, 12%, 8% and 12%, in that order of methods, and the pressures by a mean 1.0, 1.6, 1.0 and 1.7 powers of ten. For the 16 metal-organics, hypothetical packings included, log10 of the calculated pressure over the measured one averaged +1.2, +1.9, +0.1 and +2.4, and 9 M(acac)3's entropies of sublimation were 12 to 20% too high, which r²SCAN+rVV10's high enthalpies offset.", "Hypothetical packings were off by 24% in 25 enthalpies and 15% in 6 temperatures, in rev-vdW-DF2. The worst temperature, ZrBr4's, was off by -44%.", "A second DFT program, our DFT code, repeated 44 early crystals' static energies on the same structures. It differed by a mean 1.5% in r²SCAN+rVV10, but was always lower in rev-vdW-DF2: by 4 to 7% for compounds with carbon, and by up to 18% for halides.", "In small crystals, 680 eV (six tested) or finer grids (five) moved the static energies by 0.6% at most. Another 3 Å on the least vacuum and the mesh's least repeat (eleven) moved them by up to 0.3%, or 2% in SbI3. A larger cell for the vibrations moved six crystals' entropies by up to 1.6%, and their lowest optical modes by up to 7%, but in 39 whose first cell had forces of over 0.04 eV/Å it moved the entropy by up to 6%, and in 17 of those a low mode by 10 to 58%. ", "For a random 30 early molecules of over 35 atoms, a longer search of the gas's shapes, from another seed, gained at most 0.6 kJ/mol (0.3% of the static energy). "], "spin": {"net_unpaired_electrons": "0", "about": "No other spin of the crystal's own molecule was calculated."}, "sublimation": [{"change": "Sn(C9H16NS2)2(C4H9)2, crystal → Sn(C9H16NS2)2(C4H9)2, gas", "static_energy_kJ_per_mol": {"rev-vdW-DF2": 215.7, "r²SCAN-D4": 185.2, "r²SCAN+rVV10": 214.5, "PBE0-D4": 179.2, "range": "36.5 kJ/mol, 18% of their mean size"}, "enthalpy_at_298_K_kJ_per_mol_guessed_as_2RT_less": {"rev-vdW-DF2": 210.8, "r²SCAN-D4": 180.2, "r²SCAN+rVV10": 209.5, "PBE0-D4": 174.2, "range": "36.6 kJ/mol, 19% of their mean size"}}], "parts_of_the_first_static_energy_kJ_per_mol": {"parting_the_rigid_molecules_in_rev-vdW-DF2": 238.2, "their_relaxing_in_the_gas_in_rev-vdW-DF2": -22.5, "the_D4_term_of_r²SCAN-D4": 126.7, "the_D4_term_of_PBE0-D4": 202.0}, "in_rev-vdW-DF2": {"mean_bonds_Å": {"measured": {"Sn–S": 2.536, "Sn–C": 2.131}, "relaxed_crystal": {"Sn–S": 2.591, "Sn–C": 2.17}, "gas": {"Sn–S": 2.581, "Sn–C": 2.188}}, "crystal": {"density_g_per_cm3": 1.395, "short_contacts_between_molecules_Å": {"S···H": 2.77, "H···H": 2.18, "C···H": 2.76}, "space_group": "P-1", "hall_symbol": "-P 1", "cell_Å_and_degrees": [10.254, 12.273, 13.197, 75.051, 71.491, 88.976], "fractional_sites": "Sn 0.5782 0.6908 0.2257; S 0.7146 0.9000 0.2097; S 0.4425 0.4775 0.3797; S 0.6353 0.8356 0.0328; S 0.4763 0.5612 0.1390; N 0.7350 0.0425 0.0117; N 0.3670 0.3555 0.2621; C 0.6995 0.9372 0.0797; C 0.4230 0.4539 0.2631; C 0.8595 0.0298 0.8177; C 0.2188 0.3996 0.1387; C 0.2280 0.7444 0.6324; C 0.0537 0.6024 0.3578; C 0.7346 0.0692 0.8963; C 0.3438 0.3418 0.1613; C 0.2384 0.7512 0.5131; C 0.9698 0.5658 0.2937; C 0.8908 0.3488 0.0575; C 0.1779 0.0456 0.5134; C 0.9694 0.2413 0.0693; C 0.7350 0.3219 0.0909; C 0.3354 0.0612 0.4643; C 0.1153 0.1582 0.5224; C 0.9341 0.1619 0.0076; C 0.7012 0.2410 0.0299; C 0.3823 0.1501 0.3516; C 0.1602 0.2457 0.4094; C 0.3858 0.7410 0.4410; C 0.8364 0.6269 0.3028; C 0.7780 0.1338 0.0513; C 0.3180 0.2617 0.3642; C 0.3957 0.7565 0.3205; C 0.7688 0.6087 0.2206; H 0.8507 0.0527 0.7337; H 0.9571 0.0699 0.8132; H 0.8638 0.9375 0.8436; H 0.2170 0.3948 0.0569; H 0.2253 0.4895 0.1369; H 0.1213 0.3594 0.2016; H 0.1204 0.7455 0.6848; H 0.2876 0.8162 0.6366; H 0.2697 0.6661 0.6690; H 0.1475 0.5559 0.3537; H 0.0855 0.6935 0.3243; H 0.9922 0.5885 0.4460; H 0.7307 0.1612 0.8682; H 0.6379 0.0309 0.8966; H 0.3322 0.2507 0.1699; H 0.4374 0.3761 0.0904; H 0.1711 0.6827 0.5114; H 0.2001 0.8313 0.4762; H 0.9447 0.4734 0.3229; H 0.0330 0.5834 0.2053; H 0.9124 0.4016 0.1074; H 0.9290 0.4003 0.9702; H 0.1365 0.0108 0.4593; H 0.1466 0.9836 0.5955; H 0.9419 0.1952 0.1581; H 0.0817 0.2619 0.0396; H 0.6823 0.4006 0.0746; H 0.6933 0.2826 0.1812; H 0.3799 0.9805 0.4548; H 0.3766 0.0881 0.5228; H 0.1493 0.1902 0.5817; H 0.0019 0.1468 0.5558; H 0.9884 0.0837 0.0203; H 0.9682 0.2026 0.9173; H 0.5892 0.2189 0.0579; H 0.7320 0.2843 0.9403; H 0.4958 0.1635 0.3193; H 0.3501 0.1180 0.2914; H 0.1207 0.2161 0.3514; H 0.1170 0.3276 0.4158; H 0.4181 0.6573 0.4762; H 0.4572 0.8041 0.4465; H 0.7649 0.5981 0.3889; H 0.8610 0.7184 0.2866; H 0.7486 0.0988 0.1420; H 0.3530 0.2887 0.4254; H 0.3984 0.8462 0.2760; H 0.3107 0.7085 0.3135; H 0.7388 0.5190 0.2343; H 0.8367 0.6422 0.1344"}, "gas": {"Sn(C9H16NS2)2(C4H9)2": {"search": "The learned potential OrbMol-v2 relaxed 88 shaken starts, with any groups turned, and no other isomer tried. DFT relaxed the shape that it has in the crystal's start, and the potential's lowest. The second ended lower, by 3.4 kJ/mol.", "ligand_atoms_at_bonding_distance": "Sn has 2 C and 2 S", "dipole_D": 2.75, "structure_Å": "Sn -0.070 -0.658 0.793; S 1.789 0.647 2.638; S -1.671 -3.059 0.291; S 0.765 1.663 0.027; S -1.385 -0.637 -1.428; N 2.506 2.992 1.539; N -2.658 -2.865 -2.185; C 1.766 1.860 1.443; C -1.971 -2.266 -1.183; C 1.360 4.986 0.534; C -2.222 -5.332 -2.253; C -2.866 3.411 1.637; C 1.995 -2.025 -3.518; C 2.517 3.990 0.458; C -3.224 -4.209 -1.990; C -2.675 1.911 1.425; C 2.128 -1.497 -2.091; C 5.766 4.334 4.061; C -4.450 -1.631 -5.938; C 5.831 2.936 3.440; C 4.332 4.690 4.464; C -4.722 -0.808 -4.676; C -3.015 -2.165 -5.947; C 4.876 2.813 2.248; C 3.373 4.587 3.271; C -4.425 -1.617 -3.409; C -2.717 -2.992 -4.690; C -1.843 1.266 2.534; C 1.677 -2.521 -1.048; C 3.446 3.184 2.662; C -2.988 -2.154 -3.436; C -1.575 -0.218 2.316; C 1.630 -1.974 0.373; H 0.395 4.462 0.488; H 1.397 5.576 1.460; H 1.414 5.680 -0.320; H -1.876 -5.331 -3.296; H -2.695 -6.305 -2.047; H -1.352 -5.228 -1.590; H -3.472 3.862 0.837; H -1.893 3.929 1.654; H -3.368 3.618 2.597; H 2.347 -1.292 -4.260; H 2.576 -2.952 -3.658; H 0.940 -2.255 -3.746; H 2.492 3.453 -0.503; H 3.481 4.517 0.512; H -4.091 -4.299 -2.662; H -3.593 -4.270 -0.955; H -3.658 1.407 1.369; H -2.187 1.737 0.450; H 1.528 -0.576 -1.986; H 3.175 -1.207 -1.888; H 6.435 4.397 4.935; H 6.133 5.077 3.327; H -5.156 -2.483 -5.977; H -4.638 -1.025 -6.840; H 5.552 2.185 4.203; H 6.860 2.698 3.125; H 4.290 5.706 4.889; H 3.996 4.000 5.260; H -5.766 -0.453 -4.661; H -4.082 0.094 -4.686; H -2.310 -1.314 -5.997; H -2.834 -2.776 -6.846; H 4.876 1.785 1.849; H 5.215 3.482 1.435; H 2.338 4.800 3.588; H 3.652 5.352 2.523; H -4.560 -0.997 -2.507; H -5.137 -2.461 -3.337; H -3.353 -3.896 -4.696; H -1.667 -3.330 -4.689; H -2.377 1.392 3.498; H -0.890 1.813 2.650; H 0.691 -2.929 -1.333; H 2.372 -3.384 -1.073; H 3.122 2.466 3.433; H -2.307 -1.287 -3.473; H -2.471 -0.763 1.984; H -1.181 -0.708 3.220; H 2.514 -1.367 0.621; H 1.533 -2.773 1.125"}}}, "run_times": ["r²SCAN single point on a molecule, to choose its spin, in VASP (83 atoms): 94 s on 32 vCPUs (AMD EPYC).", "rev-vdW-DF2 relaxation of a crystal and its cell in VASP (166 atoms): 3,475 s on 16 vCPUs (AMD EPYC).", "single points on a crystal, up to r²SCAN+rVV10, in VASP (166 atoms): 1,612 s on 16 vCPUs (AMD EPYC).", "single points on a crystal, up to PBE0, in VASP (166 atoms): 17,035 s on 32 vCPUs (Intel Xeon).", "rev-vdW-DF2 single point on a molecule in its crystal's shape, in VASP (83 atoms): 238 s on 32 vCPUs (AMD EPYC).", "a search of a molecule's shapes, with the learned potential OrbMol-v2 (83 atoms): 507 s on 8 vCPUs (Intel Xeon).", "rev-vdW-DF2 relaxation of a molecule in VASP, 2 runs (83 atoms): 1,121 to 1,547 s each on 32 vCPUs (AMD EPYC).", "single points on a molecule, up to r²SCAN+rVV10, in VASP (83 atoms): 622 s on 32 vCPUs (AMD EPYC).", "single points on a molecule, up to PBE0, in VASP (83 atoms): 1,234 s on 32 vCPUs (AMD EPYC)."]}